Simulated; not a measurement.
{"formula": "Cd4OS3", "space_group": "Pmn2_1", "property": "point defect", "of": {"defect": "Cd on S's site", "site": ["S", "2a", 0, 0.1543, 0.6091]}, "method": {"name": "r²SCAN supercell at one k-point, searched from several starting structures in PBEsol, relaxed in VASP, given its energies by single points in our DFT code, corrected for its size, and set against HSE06's band edges", "program": "VASP 6.6.1 for the supercells' structures, with our DFT code for their energies, our DFT code for the band edges and the permittivity, and pydefect 0.10.1 for the correction", "known_error": "This sort of defect wasn't checked systematically, but donors' levels deeper than 0.1 eV were 0.4 eV from measured ones on average, and anion vacancies' 0.6 eV; formation energies were 0.5 eV off for Schottky and Frenkel pairs, nearly all in halides, and a like calculation of neutral oxygen vacancies was 0.8 eV off. All those tests but the oxygen vacancies' had VASP's energies for the supercells, and not our DFT code's. The cells weren't relaxed again in our DFT code, which would usually change the energies only slightly."}, "notes": ["Only the nearest neighbours are listed, so longer bonds may be left out.", "The remaining notes are on the crystal's structure and ground state.", "The gap of an oxide of Zn, Cd, In or tetravalent Sn in r²SCAN is often half the real one."], "caution": "Some of these results are doubtful; see the notes after them.", "structure": {"cell": {"a": 8.03, "b": 6.96, "c": 6.507}, "sites": [["Cd", "2a", 0, 0.1262, 0], ["Cd", "2a", 0, 0.8214, 0.4485], ["Cd", "4b", 0.2285, 0.6793, 0.0023], ["O", "2a", 0, 0.8263, 0.1096], ["S", "2a", 0, 0.1543, 0.6091], ["S", "4b", 0.2465, 0.3294, 0.1117]], "relaxed_in": "r²SCAN", "starting_structure": "a calculated one from the Alexandria database"}, "values": {"host_band_gap_eV": 1.77, "stable_charges": [2, 1], "further_charges_may_be_stable": true, "transition_levels": [{"charges": "+2/+1", "above_valence_band_eV": null, "below_conduction_band_eV": null}], "formation_energy_with_fermi_level_at_valence_band_top_eV": {"+2": -1.49, "+1": null}, "formation_energy_with_fermi_level_in_mid_gap_eV": 0.28, "growth_for_these_energies": {"favours_the_defect": "most", "chemical_potentials_from_elements_at_0_K_eV": {"Cd": 0.0, "S": -1.62}, "in_equilibrium_with": ["the phases into which the crystal would decompose, in its place", "elemental Cd", "solid CdS from the Materials Project"]}, "opposite_growth": {"chemical_potentials_from_elements_at_0_K_eV": {"Cd": -0.61, "S": -1.0}, "in_equilibrium_with": ["the phases into which the crystal would decompose, in its place", "solid CdO from the Materials Project", "solid CdS from the Materials Project", "solid Cd₃O₂(SO₄) from OQMD"], "adds_to_formation_energy_eV": 1.23}}, "ground_state": {"method": "r²SCAN", "program": "our DFT code", "energy_above_hull_meV_per_atom": 37, "magnetic_order": "none"}, "notes_on_the_results": {"notes": ["Charges from +2 to −4 were calculated, in a supercell of 48 atoms whose images lie 9.5 Å apart. There, at one mean-value k-point, away from Γ, VASP relaxed 23 defect structures with PBEsol, and then, with r²SCAN, the best at each charge that the defect held. A relaxation stops, often at its first step in the second functional, once it is predicted to gain under 4 meV more in the first or 8 meV in the second, and that gain is counted. One that runs out of steps may have up to 50 meV left. The size correction (after Kumagai and Oba) uses a static permittivity of 9.5 to 10.3 by axis. Of two sites it is on the one that is lowest at a charge of −4, by 0.03 eV in PBEsol. Its other charges were started only there, and on another site its levels may differ.", "Aligned by the mean electrostatic potential, HSE06's valence-band top lies 0.43 eV below r²SCAN's, and its conduction-band bottom 0.21 eV above r²SCAN's, whose gap is 1.13 eV with the supercell's settings. Unless it is said below, a deep level stays put while those edges move, so its depth changes by that edge's shift.", "The formation energies and levels are from single points in our DFT code with r²SCAN, at the same k-point, on the structures that VASP relaxed: the perfect cell's and the defect's at charges of +2, +1, 0, −1, −2, −3 and −4. The elements' energies are our DFT code's too, as the chemical potentials are. The structures, the spins, the orbitals that decide which states count, the trapped electron's binding and the band masses are VASP's. So are r²SCAN's own gap and band edges above.", "The level (+2/+1) isn't settled: at a charge of +1, the search for a trapped electron found only one that has at most a quarter of its orbital on any one atom, and whose depth this method can't give. It isn't known whether the defect can turn negative.", "At a charge of +2, it has 4 Cd at 3.06 to 3.12 Å, where S had 4 Cd at 2.56 Å.", "At a charge of 0 it or the atoms near it can rearrange, but the best such structure that was found misses being stable by 0.23 eV where it comes nearest: it has 4 Cd at 2.74 to 2.91 Å, where S had 4 Cd at 2.56 Å, and lies 0.6 Å off the site, and 3 Cd atoms have moved 0.6 to 0.8 Å off their sites.", "These energies put the crystal 37 meV per atom above its competing phases of other formulas, so it is taken as level with them, which narrows the chemical potentials' range or fixes them.", "These further numbers aren't settled. A state at a charge of +1 isn't counted, since a carrier might trap itself more deeply. If it is counted, then by r²SCAN's own states, at +2, +1, 0, −1, −2, −3 and −4, (+2/+1) lies 0.03 eV below the conduction-band bottom, and (+1/0) lies 0.15 eV inside the conduction band. At a charge of +1 the search for a trapped electron found one that is bound by 0.10 eV, but only 17% of it lies on its leading atom. The distortion that traps the electron costs 0.67 eV, so that its light would peak at 1.00 eV.", "A separate search, for the crystal's doping limits, found this defect lower, with a formation energy at the valence-band top of −2.63 eV at a charge of +4 (for a charged state, that is VASP's energy plus the two codes' difference in this study), though perhaps on another site. So a stable charge or a level may be missing or wrong here. Whether a charge more negative than +1 is stable isn't known, since that turns on an energy that this method can't give.", "These numbers aren't settled, and are only for information. With the Fermi level at the valence-band top, the formation energy came out at 0.19 eV or less at a charge of +1, 1.94 eV or less at 0, 4.61 eV at −1, 7.35 eV at −2, 11.07 eV at −3 and 15.22 eV at −4. A bound isn't a run's energy, but that of the next charge with a weakly bound carrier added.", "O₂ is taken as no richer than at 1000 K and 1 bar, and all else is at 0 K. With the Fermi level less than 0.75 eV above the valence-band top its energy is below zero, so it would form until it had pushed the Fermi level back."]}, "run_times": {"this_property": ["Our DFT code, r²SCAN single point (16 atoms, 36 k-points): 18 s on 4 vCPUs (AMD EPYC).", "Our DFT code, HSE06 single point (16 atoms, 54 k-points): 3.5 min on 16 vCPUs (AMD EPYC).", "Our DFT code, r²SCAN single point with band energies (16 atoms, 54 k-points, bands at 4 k-points): 21 s on 4 vCPUs (AMD EPYC).", "Our DFT code, r²SCAN DFPT Γ-point phonons, permittivity and Born charges with their ground state (16 atoms, 72 k-points, 336-point k-mesh for the density and further k-points of its own for the field's response): 6.7 min on 16 vCPUs (AMD EPYC).", "pydefect, finite-size charge corrections, 29 runs: 1 to 4 s each on 4 vCPUs (AMD EPYC), summing to 74 s.", "Our DFT code, r²SCAN single point, 8 runs (48 atoms, 1 k-point): from 31 s to 2.1 min (spin-polarised, charged cell) on 4 vCPUs (Intel Xeon), summing to 7.7 min.", "Its runs, timed or not, include those on the perfect crystal, and any on an element, but not those behind its hull of competing phases."]}}